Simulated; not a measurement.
{"formula": "BiGaO3", "space_group": "Pmc2_1", "property": "lattice thermal conductivity", "of": {"temperature_K": 300}, "method": {"name": "the phonons' Boltzmann equation with three-phonon, four-phonon and isotope scattering, and wave-like tunnelling between branches, on forces from r²SCAN", "program": "The DFT code, phono3py 4.13 and FourPhonon 1.3, with our own scripts for the force constants", "known_error": "In our test of r²SCAN near 300 K on 7 crystals with such strongly damped phonons, it was typically a factor of 1.4 from the measured value, and mostly too low."}, "notes": ["The crystal is taken as perfectly ordered, and any mixing of its elements on one kind of site, as in a solid solution, would usually lower the conductivity, and greatly if their masses differ widely.", "The conductivity is a mean over directions, for the perfect lattice as it is at 0 K, whether or not that survives to this temperature.", "The force constants were fitted to the forces in 142 randomly displaced supercells, with Born charges found by perturbation theory with r²SCAN.", "The strongest bonds set the cubic forces' share, which says little of a loosely held atom.", "The carriers' medians are weighted by the heat that each mode carries, and that of the free path needn't be the product of the other two. These medians follow whichever modes still carry the heat, so more scattering can raise them.", "The carriers' speed along a direction is only its part that way, and the figures that name no direction are of the mean.", "Branches are counted from the lowest at each wavevector.", "The phonons' mesh has 1,053 wavevectors, and a listed mode's share of the heat is that of all its equivalent wavevectors together. The modes nearest Γ also stand for the longer waves that the mesh misses, so their shares, and those of the lowest frequencies, depend on the mesh. The four-phonon rates are sampled at random, so the lifetime and share of a mode that is scattered mostly that way can be far off.", "Tunnelling between branches is in the conductivity, and is left out of the shares of the heat and of the medians.", "Wavevectors q are in the reciprocal axes of the conventional cell.", "The vibrations are calculated without spin–orbit coupling, which can shift them with such heavy atoms.", "The remaining notes are on the crystal's structure and ground state.", "With spin–orbit coupling a gap in r²SCAN is usually too narrow, so it needn't be nearer the real one than the gap without."], "caution": "Some of these results are doubtful; see the notes after them.", "structure": {"cell": {"a": 3.641, "b": 5.855, "c": 6.032}, "sites": [["Bi", "2a", 0, 0.1735, 0], ["Ga", "2b", 0.5, 0.3084, 0.4327], ["O", "2a", 0, 0.2294, 0.3598], ["O", "2b", 0.5, 0.0381, 0.6175], ["O", "2b", 0.5, 0.4377, 0.1147]], "relaxed_in": "r²SCAN", "starting_structure": "a calculated one from the Alexandria database"}, "values": {"conductivity_W_per_m_K": 2.9, "conductivity_by_axis_W_per_m_K": {"a": 4.9, "b": 2.2, "c": 1.7}, "isotopically_pure_conductivity_W_per_m_K": 2.9, "conductivity_in_100_nm_grains_W_per_m_K": 2.2, "conductivity_by_axis_within_one_100_nm_grain_W_per_m_K": {"a": 3.5, "b": 1.7, "c": 1.5}, "frequency_below_which_heat_is_carried_in_100_nm_grains_cm-1": {"50%": 68, "90%": 392}, "percent_of_heat_by_the_lowest_three_branches_in_100_nm_grains": 48, "lattice_thermal_diffusivity_mm2_per_s": 1.1, "isochoric_heat_capacity_MJ_per_m3_K": 2.58, "heat_carriers": {"median_free_path_nm": 15, "median_speed_km_per_s": 2.4, "median_lifetime_ps": 6.1, "percent_of_heat_capacity_that_carries_half_the_heat": 0.75}, "heat_carriers_along_the_best_direction": {"median_speed_km_per_s": 2.2, "median_lifetime_ps": 5.9, "percent_of_heat_capacity_that_carries_half_the_heat": 0.48}, "heat_carriers_along_the_worst_direction": {"median_speed_km_per_s": 1.4, "median_lifetime_ps": 3.9, "percent_of_heat_capacity_that_carries_half_the_heat": 1.2}, "frequency_below_which_heat_is_carried_cm-1": {"50%": 51, "90%": 286}, "percent_of_heat_by_frequency_cm-1": {"0 to 50": 49, "50 to 100": 26, "100 to 150": 7, "150 to 200": 5, "200 to 250": 2, "250 to 300": 2, "300 to 350": 1, "350 to 400": 1, "400 to 450": 2, "over 450": 5}, "percent_of_heat_by_branch": {"1": 23, "2": 25, "3": 12, "4": 8, "5": 8, "6": 3, "7 to 30": 21}, "modes_that_carry_the_most_heat": [{"branch": 1, "at": "q = (1/13, 0, 0)", "equivalent_wavevectors": 2, "frequency_cm-1": 21, "speed_km_per_s": 3.1, "lifetime_ps": 140, "percent_of_heat": 6.7}, {"branch": 2, "at": "q = (1/13, 0, 0)", "equivalent_wavevectors": 2, "frequency_cm-1": 23, "speed_km_per_s": 3.1, "lifetime_ps": 92, "percent_of_heat": 4.6}, {"branch": 2, "at": "q = (1/13, 1/9, 1/9)", "equivalent_wavevectors": 8, "frequency_cm-1": 32, "speed_km_per_s": 2.7, "lifetime_ps": 30, "percent_of_heat": 3.1}, {"branch": 3, "at": "q = (0, 1/9, 0)", "equivalent_wavevectors": 2, "frequency_cm-1": 31, "speed_km_per_s": 4.7, "lifetime_ps": 28, "percent_of_heat": 2.7}, {"branch": 1, "at": "q = (1/13, 1/9, 0)", "equivalent_wavevectors": 4, "frequency_cm-1": 23, "speed_km_per_s": 2.6, "lifetime_ps": 48, "percent_of_heat": 2.6}, {"branch": 2, "at": "q = (0, 1/9, 1/9)", "equivalent_wavevectors": 4, "frequency_cm-1": 23, "speed_km_per_s": 2.6, "lifetime_ps": 48, "percent_of_heat": 2.4}, {"branch": 2, "at": "q = (1/13, 0, 1/9)", "equivalent_wavevectors": 4, "frequency_cm-1": 26, "speed_km_per_s": 2.8, "lifetime_ps": 30, "percent_of_heat": 1.9}, {"branch": 4, "at": "q = (1/13, 1/9, 1/9)", "equivalent_wavevectors": 8, "frequency_cm-1": 55, "speed_km_per_s": 3.8, "lifetime_ps": 9.0, "percent_of_heat": 1.9}], "heat_capacity_weighted_anharmonic_linewidth_percent_of_frequency": 6.1, "cubic_forces_at_classical_thermal_displacements_percent_of_harmonic": 14, "four_phonon_percent_of_heat_carrying_phonons_scattering": 20, "tunnelling_percent_of_conductivity": 15}, "ground_state": {"method": "r²SCAN", "program": "dft", "energy_above_hull_meV_per_atom": 42, "magnetic_order": "none"}, "notes_on_the_results": {"notes": ["The conductivity would be 42% higher without four-phonon scattering, and 1% lower in the relaxation-time approximation. The rise without four-phonon scattering is more than those collisions' share suggests, partly since it rests on modes with little other scattering, which are sampled coarsely.", "Our own correction for the longest sound waves, which phono3py's mesh samples poorly, gives 12% of the conductivity.", "The grains' walls are taken to scatter every phonon. The conductivity in grains includes 0.44 W/(m K) of tunnelling, which was calculated again with the walls' scattering added to the modes' widths. The values by axis within one grain include tunnelling.", "Tunnelling isn't calculated again for the mean values without four-phonon scattering and with one isotope of each element, but is held at 0.44 W/(m K).", "By the fitted force constants, the lowest optical mode at Γ is 43 cm⁻¹, moving the atoms mostly along a, with 100% of its kinetic energy on Bi; and the lowest mode of the waves that double the cell, at q = (0, 0, 1/2), is 37 cm⁻¹, moving the atoms mostly along a, with 97% of its kinetic energy on Bi. Under 40 cm⁻¹ the fit can be off by tens of cm⁻¹, and can hide a weak instability. A mode can be low because its atoms are heavy, so these shares needn't show which atom is held most loosely.", "At 300 K its phonons are strongly damped. Heat then also shifts their frequencies, which is left out, and can change the value by a third or more.", "A separate calculation of its harmonic spectrum, by frozen waves, found no imaginary mode at its own wavevectors.", "The remaining notes are on the crystal's structure and ground state.", "Another structure of this formula, a measured one (COD 4002370) in space group Pcca, lies 26 meV per atom below the crystal.", "Without spin–orbit coupling, a wide gap in r²SCAN of an oxide of Bi is typically within about 10% of the measured edge of absorption."]}, "run_times": {"this_property": ["Drawing of randomly displaced supercells: 2 s on 4 vCPUs (AMD EPYC).", "r²SCAN single point, 144 runs: from 9 s (30 atoms, 2×2×2 k-mesh) to 41 s (50 atoms, 2×2×2 k-mesh) on 4 vCPUs (AMD EPYC), summing to 45 min.", "r²SCAN single point, 2 runs (50 atoms, 10 k-points): 10 to 11 s each on 16 vCPUs (AMD EPYC).", "r²SCAN DFPT permittivity and Born charges with their ground state (10 atoms, 72 k-points, further k-points of its own for the field's response): 12 s on 16 vCPUs (AMD EPYC).", "phono3py and FourPhonon, phonon Boltzmann transport with three-phonon scattering and randomly sampled four-phonon processes, after a fit of force constants to given forces (10 atoms, 1,053 three-phonon q-points): 4.2 min on 16 vCPUs (AMD EPYC).", "Together these used 4.3 vCPU-hours."]}}